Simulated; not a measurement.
{"formula": "Mg5In2Sn", "space_group": "I4/mmm", "property": "electric field gradients and quadrupole couplings", "method": {"name": "r²SCAN", "program": "dft", "known_error": "In our tests on 74 crystals, 83 quadrupole couplings of various elements lay typically 10% from the measured ones, and within 25% four times in five, though small ones can be far off."}, "notes": ["The gradients are for atoms at rest. Vzz is the tensor's principal value of largest size. A coupling is the size of eQVzz/h, for the isotope's tabulated quadrupole moment Q (Stone, IAEA, INDC(NDS)-0833, 2021). A site's number counts its element's sites in the structure's order.", "Spin–orbit coupling is left out, which can move the gradients at and beside In and Sn. In our tests it moved some heavy elements' by next to nothing, and Bi's in Bi₂Se₃ by over half."], "caution": "Some of these results are doubtful; see the notes after them.", "values": {"sites": {"Mg1": {"Vzz_1e21_V_per_m2": -0.37, "asymmetry": 0.0, "isotope": "25Mg", "quadrupole_coupling_size_MHz": 1.79, "highest_NQR_line_MHz": 0.537}, "Mg2": {"Vzz_1e21_V_per_m2": -0.23, "asymmetry": 0.33, "isotope": "25Mg", "quadrupole_coupling_size_MHz": 1.13, "highest_NQR_line_MHz": 0.331}, "In": {"Vzz_1e21_V_per_m2": -3.64, "asymmetry": 0.0, "Vzz_axis": "along c", "isotope": "115In", "quadrupole_coupling_size_MHz": 68.0, "highest_NQR_line_MHz": 11.3}, "Sn": {"Vzz_1e21_V_per_m2": 3.51, "asymmetry": 0.0}}}, "structure": {"cell": {"a": 4.516, "c": 17.626}, "sites": [["Mg", "2a", 0, 0, 0], ["Mg", "8g", 0, 0.5, 0.1254], ["In", "4e", 0, 0, 0.2475], ["Sn", "2b", 0, 0, 0.5]], "relaxed_in": "r²SCAN", "starting_structure": "a calculated one from the Alexandria database"}, "ground_state": {"method": "r²SCAN", "program": "dft", "energy_above_hull_meV_per_atom": 55, "magnetic_order": "none"}, "notes_on_the_results": {"notes": ["By Löwdin's projections, In's p orbital along the axis of Vzz holds 1.21 electrons, and the two across it 0.84 each on average. These counts move charge from anions to cations, so they compare only between sites with like neighbours, and to about 0.03 electron. In our tests such counts followed large changes of a gradient, but not always those of about 10%.", "At Mg1, Mg2 and Sn, a coarser mesh of k-points may change the gradient by up to a quarter, or by 0.04 × 10²¹ V/m² where it is small."]}, "run_times": {"this_property": ["r²SCAN single point with electric field gradients (8 atoms, 2,352 k-points): 9 s on 16 vCPUs (AMD EPYC).", "r²SCAN single point with electric field gradients (8 atoms, 1,125 k-points): 13 s on 4 vCPUs (AMD EPYC).", "r²SCAN single point (8 atoms, 512 k-points): 17 s on 4 vCPUs (AMD EPYC).", "Together these used 4.4 vCPU-minutes."]}}